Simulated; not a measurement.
{"material": "amorphous Si₇₂H₂₈ at 2.260 g/cm³", "nominal_atomic_percent": {"H": 28.0, "Si": 72.0}, "how_its_cells_were_made": "Learned potentials (NEPs) cooled 6 melts of about 122 atoms (starting temperature 1700 to 2100 K) at 16 to 270 K/ps, at the stated density. Of several coolings of each, the amorphous one of lowest energy was annealed by the learned potential PET-MAD. The amorphous ones were 5 from NEP89 and 1 from the NEP fitted to PBEsol. VASP, in r²SCAN+rVV10 without spin, then relaxed each glass's atoms at 0 K. Springs hindered gas molecules from forming while it was hot. The density is an input. So fast a quench leaves far more dangling bonds than a real film has, and the composition may really crystallise or unmix.", "cell": "Number 4 of 6. One cell's values scatter about the glass's.", "atoms_in_the_cell": {"H": 34, "Si": 87}, "structure": {"method": "A learned potential's quench, last relaxed in r²SCAN+rVV10 by our DFT code.", "cubic_cell_side_angstrom": 12.21, "positions_angstrom": {"H": [[3.99, 6.97, 4.83], [8.49, 0.44, 3.51], [8.69, 1.39, 1.23], [8.99, 7.56, 11.43], [6.76, 0.91, 12.06], [4.39, 1.39, 5.03], [11.6, 1.37, 8.5], [10.83, 9.64, 7.31], [9.61, 0.87, 7.15], [8.79, 10.46, 4.63], [9.28, 1.57, 4.96], [8.14, 0.56, 5.73], [5.41, 10.2, 7.31], [11.92, 5.25, 12.12], [4.73, 2.64, 7.28], [4.89, 5.27, 6.23], [11.67, 9.38, 9.61], [1.42, 7.24, 0.35], [8.19, 5.98, 1.04], [4.42, 1.0, 2.42], [2.14, 0.6, 5.12], [4.16, 0.36, 0.16], [8.23, 7.1, 8.96], [2.84, 6.83, 8.88], [4.45, 10.78, 3.1], [6.71, 11.03, 3.42], [6.37, 7.89, 6.82], [10.65, 11.62, 6.82], [0.64, 8.0, 7.15], [11.91, 8.83, 1.44], [3.7, 3.05, 8.89], [7.0, 4.39, 11.51], [10.3, 12.18, 3.06], [11.88, 3.48, 9.84]], "Si": [[7.19, 0.24, 8.77], [8.5, 3.8, 3.2], [12.11, 10.14, 4.56], [9.35, 7.57, 3.36], [5.01, 12.05, 9.41], [4.13, 1.19, 11.01], [2.21, 9.93, 0.88], [3.51, 7.66, 7.84], [11.48, 2.7, 2.59], [10.2, 8.05, 12.16], [1.91, 1.14, 10.44], [1.82, 8.91, 6.94], [9.66, 3.07, 11.42], [7.26, 4.24, 7.34], [4.39, 7.01, 11.79], [6.0, 10.69, 6.03], [4.76, 10.09, 10.64], [2.35, 8.29, 2.53], [8.82, 1.23, 10.17], [5.69, 1.74, 2.74], [11.18, 6.06, 0.92], [8.37, 2.86, 1.08], [7.49, 7.58, 4.73], [1.72, 7.47, 11.1], [11.08, 6.38, 9.12], [4.54, 3.32, 11.74], [0.15, 4.91, 2.78], [11.76, 8.14, 10.45], [9.58, 4.92, 10.07], [2.03, 5.27, 10.36], [7.45, 5.55, 10.69], [6.61, 8.96, 9.87], [6.14, 3.35, 1.13], [9.28, 9.26, 1.76], [2.43, 4.07, 0.16], [9.39, 9.36, 7.53], [2.88, 3.59, 3.96], [10.23, 4.59, 5.92], [11.4, 11.89, 11.65], [0.91, 11.29, 10.11], [6.87, 0.6, 6.49], [0.16, 7.66, 2.27], [5.77, 7.69, 8.17], [3.33, 0.1, 7.78], [5.89, 2.7, 6.35], [5.17, 3.39, 4.28], [1.35, 11.03, 7.83], [8.04, 9.65, 5.63], [3.96, 6.79, 1.9], [6.05, 7.15, 2.95], [11.31, 1.92, 0.32], [4.16, 10.51, 4.58], [1.25, 1.97, 3.72], [2.56, 2.17, 8.49], [7.39, 11.91, 0.49], [9.18, 11.39, 11.26], [12.17, 1.8, 5.65], [8.3, 10.44, 9.3], [6.4, 4.84, 2.92], [6.05, 5.5, 8.85], [6.69, 7.49, 11.63], [3.78, 11.52, 1.48], [3.73, 6.2, 6.08], [0.31, 4.51, 8.96], [1.93, 4.85, 5.67], [11.41, 7.87, 4.4], [12.07, 5.72, 5.0], [4.33, 5.09, 10.32], [0.33, 11.18, 1.29], [1.83, 0.61, 1.97], [3.54, 0.28, 5.51], [2.48, 9.61, 10.79], [10.16, 2.7, 4.59], [9.23, 5.64, 2.07], [1.08, 3.28, 7.14], [9.47, 3.78, 8.01], [5.65, 10.41, 0.56], [10.13, 1.59, 8.32], [2.14, 9.34, 4.62], [1.35, 2.11, 0.2], [6.97, 8.67, 1.38], [7.27, 0.05, 2.79], [8.31, 5.89, 6.07], [9.26, 7.09, 7.86], [10.81, 10.82, 2.74], [12.01, 11.76, 6.26], [2.46, 5.01, 2.23]]}}, "density": {"method": "It's an input.", "g_per_cm3": 2.26}, "pressure": {"method": "The static pressure at that density, in r²SCAN+rVV10 by our DFT code.", "known_error": "It was within 1.5 GPa of VASP's in 19 films. It depends on the quench, and isn't a prediction of a deposited film's stress.", "gpa": 5.6}, "thermal_conductivity": {"method": "Calculated by the harmonic theory of Allen and Feldman, in r²SCAN+rVV10 without spin, by our plane-wave PAW DFT code. That relaxed the cell's atoms again at its volume, to 0.003 eV/Å, and found its force constants by perturbation theory, at 500 eV and the k-point (¼, ¼, ¼). They were interpolated to 4×4×4 wavevectors. The long-ranged forces of the Born charges are left out in this cell, where the filled and empty levels at that k-point, which may be a defect's, lie within 0.5 eV, and the levels there are smeared by 0.05 eV. A mode's diffusivity sums its couplings to the others by the heat flux, and we gave that sum's delta function a Gaussian's standard deviation of 1.2 meV, which is four spacings of the lower half of the modes. The modes have Bose–Einstein statistics, and the structure is frozen at every temperature. Anharmonicity, the long free paths of sound waves, any electrons' heat and a film's interfaces are left out.", "known_error": "It failed its check, and can read far too low. For 17 films of silicon nitride, silicon and carbon at room temperature, it gave a median 0.7 of the measured value, and 0.4 to 1.0 for eight in ten. It told them apart no better than one constant does. Hydrogenated silicon came out at a third of the measured value, and a bulk diamond-like carbon at under a tenth. Three carbon films read 0.8 to 1.5 at room temperature, and 0.4 to 0.9 at 100 K.", "cautions": ["Some of these results are doubtful; see the notes after them."], "at_300_k_w_per_m_k": 0.587, "along_x_y_and_z_at_300_k_w_per_m_k": [0.641, 0.571, 0.549], "by_temperature_w_per_m_k": {"100 K": 0.352, "150 K": 0.455, "200 K": 0.519, "250 K": 0.56, "300 K": 0.587, "400 K": 0.618, "500 K": 0.635, "600 K": 0.644}, "notes_on_the_results": {"cautions": ["In this cell, halving or doubling the Gaussian changes the value at 100 K by 11%."]}}, "run_times": ["r²SCAN+rVV10 relaxation, perturbation theory and Allen–Feldman sums in our DFT code (121 atoms): 1,580 s on 16 vCPUs (AMD EPYC)."]}